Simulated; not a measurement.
{"property": "capture of carriers at a defect's level", "host": "Hf₀.₅Zr₀.₅O₂ in hafnia's polar orthorhombic form, with Hf and Zr in alternate (001) planes", "formula": "HfZrO4", "space_group": "Pc", "defect": "La on a site of Zr next to Ti on a site of Hf", "symbol": "La_Zr–Ti_Hf", "level": "(-2/-3)", "series": ["Capture at the levels of La_Zr–Ti_Hf in Hf₀.₅Zr₀.₅O₂ in hafnia's polar orthorhombic form, with Hf and Zr in alternate (001) planes", "Capture at the (-2/-3) level of La_Zr in Hf₀.₅Zr₀.₅O₂ in hafnia's polar orthorhombic form, with Hf and Zr in alternate (001) planes, alone and with a neighbouring defect", "Capture at the (-2/-3) level of Ti_Hf in Hf₀.₅Zr₀.₅O₂ in hafnia's polar orthorhombic form, with Hf and Zr in alternate (001) planes, alone and with a neighbouring defect"], "method": "Every value is calculated by DFT, and not measured, in our plane-wave PAW DFT code. Each is under its method's name: the screened hybrid HSE06; DD-r²SCAN, which is r²SCAN with a share of 1/ε∞ = 0.205 of unscreened exact exchange; the middle-range hybrid HISS; or plain r²SCAN, whose gap is too narrow. The cell has 144 sites, on r²SCAN's lattice, with one mean-value k-point and smooth cutoffs centred on 510 eV (HSE06 and HISS) and 540 eV (DD-r²SCAN and r²SCAN). Each charge's start came from a search of many sites, shapes and spins in r²SCAN and HSE06, on an earlier build. HSE06 relaxed those starts. To find two states that a downhill path joins, one charge's structure is then given the other charge and relaxed. Each method relaxed both states at those spins, and followed each along the line through the minima, with closed shells kept unpolarised. Lower electronic states were searched for at both minima's structures, and not at the other points. The points take a looser SCF tolerance than the default, which moved a test's energy by under 0.2 meV. Where the carrier leaves its orbital on the defect, the difference of the two curves is extended as a straight line. Levels have Kumagai and Oba's correction (Phys. Rev. B 89, 195205), and count from that method's own band edges. The ions beyond the cell are added, as a second vibration that a point charge displaces, to the relaxation energies, Huang–Rhys factors, light, barriers and cross-sections. Cross-sections follow Alkauskas, Yan and Van de Walle (Phys. Rev. B 90, 075202), on each method's anharmonic curves. All take HSE06's electron–phonon coupling with the bands within 26 meV of the edge, uncorrected for the cell's charge, and a point charge's Sommerfeld factor at HSE06's harmonic mean mass. That analysis is by our own code. There is no spin–orbit coupling, dispersion term, vibrational entropy or narrowing of the gap by vibrations.", "lab_check": {"result": "This kind missed most of the marks that were set before it was compared with measurements. Only its levels passed. The figures are HSE06's, mostly for Si, Ge and GaN, and no gate oxide or silicon nitride was checked.", "levels": "Passed in HSE06 and DD-r²SCAN, and missed in the other two. 55 of 57 were found, and missed by 0.13 eV on average (10% of the gap), and by up to 0.67. DD-r²SCAN's missed by 0.13, HISS's by 0.18 and r²SCAN's by 0.28. Differences within a host missed by 0.14 eV, which is 90% of their mean size, though those over 0.2 eV had the right sign in 93% of pairs. The only three in oxides (Ga₂O₃ and ZnO) were all about 0.4 eV too shallow (34 to 71% of their depth). HSE06's gaps of GaN and AlN are 8% too narrow, and the other hybrids' 5 to 16% too wide. Oxides' gaps may be further off.", "relaxation_energies": "Missed. 20 were too large by 0.17 eV on average (53% of the measured mean), as an offset and not a factor, and the other hybrids' were larger still. In GaN about 0.07 eV of that comes from how the measured ones are defined. Changes within a host were good to 28%, and those over 0.1 eV had the right sign in 96% of pairs. Ten phonon energies were 37% too low, largely as they leave out the ions beyond the cell.", "light": "Missed. All 16 energies were too low, by 0.45 eV on average (17%; DD-r²SCAN's missed by 12% and HISS's by 11%) and by up to 1.3 in ZnO, though changes over 0.2 eV within a host all had the right sign. Ten widths in GaN were within 11% on average, but their order was unreliable.", "cross_sections": "Missed badly. 30 of 44 got a value. The 16 that release under three times their relaxation energy were off by a median factor of 10, and by up to 10⁵. The other 14 were off by a median factor of about 6,000, and by up to 10¹⁰ or more, nearly all too low, as were all 7 at attractive centres.", "barriers": "Missed. The cross-sections' own had a value for only 11, which missed by 0.02 eV on average, or as much as their size. Of the 16 classical barriers on the curves, 8 were under 0.1 eV, and the rest were 0.12 to 2.3 eV. So a high barrier or a small cross-section here doesn't show that the real capture is slow."}, "known_error": "A random sample, of 69 levels of 25 defects, was repeated in HSE06 in a cell about twice as large, at one k-point. In gaps over 2 eV the levels moved by 0.3% of the gap on average, the relaxation energies by 1.5% of their mean and the barriers by 5% of theirs. In narrower gaps those were 1.3%, 7% and 27%, the last mostly in a few cases. Cross-sections typically moved under twofold, but at worst by over 10⁵ (in Ge). By the later, fuller set of those repeats, about one in nine distances between the minima, and one in seven Huang–Rhys factors, moved by 10% or more. Searching 26 crossings in all coordinates changed their barriers by about 20% of their mean, and lowered 5 by over 0.1 eV. In a small cell, VASP's HSE06 repeated 172 sums of the two relaxation energies to 0.3% of their mean in the wider gaps, and to 0.5% in the narrower. In one more it ended in another electronic state, and was 55% higher. A barrier that rests on an extended curve is rough. Searching 61 defects again, with three times the random moves, found a lower state at 7 of their 183 stable charges (4%).", "definitions": "Q is the mass-weighted distance along the straight line from the higher charge's minimum (x = 0) to the lower's (x = 1). A charge's relaxation energy is its energy at the other's structure above its own minimum. Its phonon energy is from the cell's curvature along Q about that minimum, and its Huang–Rhys factor counts the phonons in its relaxation. A barrier on the curves is the least classical energy at which the two states meet, with the carrier at its band's edge. Tunnelling or a crossing off the line can make a real activation energy far lower, and a repulsive centre's field adds to it. Marcus's is (released − λ)²/4λ, for the mean relaxation energy λ, where the two are within twofold. A capture is inverted if it releases more than the final charge's relaxation energy. Light's energies are vertical ones, between the level and that band's edge. They're given where they lie in the gap and both charges keep the carrier on the defect, and don't show that it glows. A width is at half height, for a Gaussian. It takes one vibration along the line for all those in the cell, and so is narrower than they would give wherever soft and stiff ones both take part. A cross-section is for direct capture by many phonons alone, into one final structure, and is the coefficient over √(3kT/m), with the density-of-states mass. It leaves out capture through excited or hydrogen-like states, other vibrations, Auger capture and light, so a real one can be far larger. The carrier is taken to be in its band, though many oxides trap holes by themselves. A host's atom between the sites, with an empty site beside it, has sometimes just swung aside by about 1 Å, with its bonds whole. A small v is a vacancy.", "notes_with_values_in_HSE06_unless_they_name_another_method": ["In this host HSE06 traps a hole with no defect, about 0.35 eV from its band's edge. So a defect binds one only by as much as its level is deeper than that.", "Some of these results are doubtful; see the notes after them."], "band_gap_eV": {"HSE06": 5.62, "DD-r²SCAN": 6.33, "HISS": 6.49, "r²SCAN": 4.47}, "level_above_valence_band_eV": {"HSE06": 5.31, "DD-r²SCAN": 5.62, "HISS": 5.9, "r²SCAN": 4.42}, "distance_between_the_minima_u½Å": {"HSE06": 1.49, "DD-r²SCAN": 1.53, "HISS": 1.56, "r²SCAN": 1.29}, "longest_move_of_an_atom_Å": {"HSE06": 0.13, "DD-r²SCAN": 0.13, "HISS": 0.14, "r²SCAN": 0.12}, "part_of_each_relaxation_energy_from_ions_beyond_the_cell_eV": 0.29, "states": [{"charge": -2, "net_spin_μB": 1, "structure_in_HSE06": "One La lies on a 7-fold site of Zr, with 8 O at 2.21 to 2.84 Å. One Ti lies on a 7-fold site of Hf, with 7 O at 1.92 to 2.48 Å. Those two atoms are 3.58 Å apart.", "relaxation_energy_eV": {"HSE06": 0.93, "DD-r²SCAN": 0.98, "HISS": 1.08, "r²SCAN": 0.72}, "phonon_energy_meV": {"HSE06": 51, "DD-r²SCAN": 51, "HISS": 54, "r²SCAN": 48}, "Huang_Rhys_factor": {"HSE06": 16.0, "DD-r²SCAN": 17.0, "HISS": 18.0, "r²SCAN": 13.0}}, {"charge": -3, "net_spin_μB": 2, "structure_in_HSE06": "One La lies on a 7-fold site of Zr, with 8 O at 2.22 to 2.77 Å. One Ti lies on a 7-fold site of Hf, with 7 O at 2.06 to 2.47 Å. Those two atoms are 3.58 Å apart.", "relaxation_is_a_rough_one_from_an_extended_curve_in": "HSE06 and r²SCAN", "relaxation_energy_eV": {"HSE06": 0.86, "DD-r²SCAN": 0.92, "HISS": 1.04, "r²SCAN": 0.64}, "phonon_energy_meV": {"HSE06": 47, "DD-r²SCAN": 48, "HISS": 51, "r²SCAN": 43}, "Huang_Rhys_factor": {"HSE06": 16.0, "DD-r²SCAN": 17.0, "HISS": 18.0, "r²SCAN": 12.0}}], "electron_capture": {"reaction": "La_Zr–Ti_Hf(-2) + e⁻ → La_Zr–Ti_Hf(-3)", "centre": "repulsive", "energy_released_eV": {"HSE06": 0.31, "DD-r²SCAN": 0.71, "HISS": 0.59, "r²SCAN": 0.05}, "barrier_rests_on_an_extended_curve_in": "r²SCAN", "barrier_on_the_curves_eV": {"HSE06": 0.09, "DD-r²SCAN": 0.01, "HISS": 0.05}, "Marcus's_barrier_eV": {"HSE06": 0.1, "DD-r²SCAN": 0.01, "HISS": 0.05, "r²SCAN": 0.15}, "absorbed_light_that_frees_the_carrier_eV": {"HSE06": 1.23, "DD-r²SCAN": 1.69, "HISS": 1.67, "r²SCAN": 0.77}, "no_cross_section": "No usable electron–phonon coupling was obtained."}, "hole_capture": {"reaction": "La_Zr–Ti_Hf(-3) + h⁺ → La_Zr–Ti_Hf(-2)", "centre": "attractive", "energy_released_eV": {"HSE06": 5.31, "DD-r²SCAN": 5.62, "HISS": 5.9, "r²SCAN": 4.42}, "barrier_rests_on_an_extended_curve_in": "HSE06 and r²SCAN", "barrier_on_the_curves_eV": {"HSE06": "over 2.5", "DD-r²SCAN": "over 2.5", "HISS": "over 2.5", "r²SCAN": "over 2.5"}, "Marcus's_barrier_eV": {"HSE06": "over 2.5", "DD-r²SCAN": "over 2.5", "HISS": "over 2.5", "r²SCAN": "over 2.5"}, "emitted_light_eV": {"HSE06": 4.38, "DD-r²SCAN": 4.64, "HISS": 4.83, "r²SCAN": 3.7}, "its_width_at_0_K_eV": {"HSE06": 0.55, "DD-r²SCAN": 0.56, "HISS": 0.59, "r²SCAN": 0.5}, "no_cross_section": "No usable electron–phonon coupling was obtained."}, "agreement_between_methods": {"the_level_lies": {"in the gap's upper half": "HSE06, DD-r²SCAN, HISS and r²SCAN"}, "the_lower_barrier_on_the_curves_is": {"the electron's": "HSE06, DD-r²SCAN, HISS and r²SCAN"}, "the_electron's_capture_is": {"not inverted": "HSE06, DD-r²SCAN, HISS and r²SCAN"}, "the_hole's_capture_is": {"inverted": "HSE06, DD-r²SCAN, HISS and r²SCAN"}, "range_of_λ_among_the_hybrids_as_percent_of_its_mean": 17}, "atoms_in_HSE06": {"orbital_that_takes_the_carrier": "By Löwdin's projections at x = 0.5 and one k-point, which can make like atoms differ, it has 79% on Ti1 (mostly d), and 1% on the half of the atoms that is furthest from the defect.", "bonds_and_near_distances_that_change_most_Å_from_-2_to_-3": ["O1–Ti1 1.920 → 2.064", "O5–Ti1 2.175 → 2.270", "Zr2–O4 2.241 → 2.156", "O1–La1 2.398 → 2.316", "Zr3–O3 2.257 → 2.178", "Hf1–O1 2.039 → 1.963"], "columns": "atom | place at x = 0, in Å from the defect's middle | move to x = 1, in Å | moments at x = 0 and 1, in μB | Bader charges likewise", "nearest_atoms": ["La1 | -0.14 1.26 -1.26 | 0.00 -0.02 0.03 | 0.01 0.03 | 2.19 2.17", "Ti1 | 0.14 -1.26 1.26 | 0.02 -0.04 0.00 | 0.87 1.54 | 2.09 1.68", "O1 | -0.88 0.30 0.81 | -0.02 0.10 -0.02 | 0.00 0.03 | -1.35 -1.37", "O2 | 0.63 -0.29 3.06 | 0.00 -0.02 0.06 | 0.01 0.01 | -1.35 -1.36", "O3 | -1.31 -2.26 2.40 | -0.07 -0.01 0.05 | 0.01 0.03 | -1.38 -1.39", "O4 | 1.34 -2.63 2.43 | -0.01 -0.11 0.06 | 0.00 0.03 | -1.38 -1.40", "O5 | 1.75 -0.17 0.30 | 0.03 0.05 -0.08 | 0.02 0.03 | -1.39 -1.39", "O6 | 1.15 -2.65 -0.09 | 0.08 -0.06 -0.04 | 0.01 0.03 | -1.39 -1.41", "O7 | 0.74 -0.49 -2.29 | 0.03 0.03 -0.04 | 0.00 0.01 | -1.36 -1.36", "O8 | 1.25 2.56 0.02 | 0.00 0.02 0.00 | 0.00 0.00 | -1.38 -1.38", "O9 | -2.13 0.31 -2.19 | 0.00 0.00 0.00 | 0.00 0.00 | -1.36 -1.36", "O10 | -1.56 2.80 0.01 | 0.00 0.05 -0.01 | 0.00 0.00 | -1.38 -1.38", "O11 | -1.38 2.85 -2.69 | 0.00 0.00 0.00 | 0.00 0.00 | -1.40 -1.40", "O12 | -1.56 -2.33 -0.18 | 0.00 -0.01 0.01 | 0.01 0.01 | -1.37 -1.38", "Zr1 | 2.38 -1.28 3.71 | -0.02 -0.01 -0.01 | 0.01 0.05 | 2.73 2.70", "Zr2 | -0.26 -3.60 3.67 | -0.01 0.01 0.00 | 0.00 0.03 | 2.73 2.71", "Hf1 | -2.56 1.38 1.24 | 0.01 0.01 -0.01 | 0.00 0.02 | 2.75 2.73", "Zr3 | -2.89 -1.29 3.71 | 0.00 -0.01 0.00 | 0.00 0.01 | 2.72 2.72"]}, "curves_in_HSE06": {"columns": "x | Q in u½Å | the cell's energy in eV above its own minimum, of La_Zr–Ti_Hf(-2) | of La_Zr–Ti_Hf(-3). Brackets mark a point that the curve leaves out, as one charge's electrons are changing their state there or before it, and a dash one that wasn't obtained.", "points": ["-1.87 | -2.77 | 2.596 | –", "-1.39 | -2.06 | 1.410 | –", "-0.93 | -1.37 | 0.610 | –", "-0.46 | -0.68 | 0.146 | (0.735)", "0.00 | 0.00 | 0.000 | (0.548)", "0.25 | 0.37 | 0.042 | 0.322", "0.50 | 0.74 | 0.165 | 0.146", "0.75 | 1.11 | 0.366 | 0.037", "1.00 | 1.49 | 0.641 | 0.000", "1.49 | 2.21 | 1.391 | 0.142", "2.01 | 2.98 | 2.473 | 0.600", "2.54 | 3.77 | 3.887 | 1.399", "3.09 | 4.60 | (5.701) | 2.599"]}, "host_crystal": {"primitive_cell_Å": ["0.0000 5.0511 0.0000", "-0.0077 0.0000 5.0781", "5.2654 0.0000 -0.0080"], "supercell_matrix": [[-2, 1, -1], [1, -2, -1], [-1, -2, 1]], "nearest_image_Å": 12.5, "means_over_directions_in_r²SCAN": {"optical_permittivity": 4.88, "static_permittivity": 23.6, "mean_longitudinal_optical_phonon_meV": 83}, "masses_of_one_band_and_valley_in_HSE06": {"electron": {"density_of_states": 1.8, "harmonic_mean": 1.8}, "hole": {"density_of_states": 2.5, "harmonic_mean": 1.7}}}, "notes_on_the_results": {"notes_with_values_in_HSE06_unless_they_name_another_method": ["In the search for starts this pair at -3 lay above its separated parts at every Fermi level, so there it isn't bound, and would last only while they can't move."]}, "run_times": ["HSE06 relaxation and search for lower electronic states in our DFT code, 3 runs (144 atoms): 40 to 62 s each on one H100.", "HSE06 in our DFT code: both charges' relaxations, the points of both curves, and the searches for lower electronic states (144 atoms): 437 s on one H100.", "HSE06 relaxation of the perfect supercell, and band edges in the primitive cell, in our DFT code (144 atoms): 24 s on one H200.", "HSE06 electron–phonon couplings with the band edges in our DFT code (144 atoms): 130 s on one H100.", "DD-r²SCAN in our DFT code: both charges' relaxations, the points of both curves, and the searches for lower electronic states (144 atoms): 412 s on one H100.", "DD-r²SCAN relaxation of the perfect supercell, and band edges in the primitive cell, in our DFT code (144 atoms): 24 s on one H200.", "HISS in our DFT code: both charges' relaxations, the points of both curves, and the searches for lower electronic states (144 atoms): 412 s on one H100.", "HISS relaxation of the perfect supercell, and band edges in the primitive cell, in our DFT code (144 atoms): 34 s on one H200.", "r²SCAN in our DFT code: both charges' relaxations, the points of both curves, and the searches for lower electronic states (144 atoms): 1,896 s on 32 vCPUs (AMD EPYC 9755).", "r²SCAN relaxation of the perfect supercell, and band edges in the primitive cell, in our DFT code (144 atoms): 17 s on 32 vCPUs (AMD EPYC)."]}